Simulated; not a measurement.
{"formula": "Mg5In6", "space_group": "C2/m", "property": "optical response and colour of a metal", "method": {"name": "r²SCAN", "program": "dft", "known_error": "In our tests on 21 metals, its reflectance near 633 nm missed the measured one by 4 percentage points in the median, but by 19 to 28 in copper, TiN and AuAl₂, and in an earlier test by 38 in VN."}, "notes": ["The spectrum is that of independent particles, without local fields or spin–orbit coupling. The free electrons' damping isn't calculated, but taken as 0.1 eV. The transitions between bands are smeared by 0.1 eV, and their lifetimes, which would smooth peaks and dips, are left out.", "A reflectance is a flat surface's at normal incidence, and the colour is that of its mirror reflection in daylight. They and ε are means over polarisations. The film is free-standing and has that mean ε, and the sunlight is AM1.5G. The sphere is far smaller than the wavelength, and a value for a range is a mean over photon energy.", "The lowest plasmon is taken as the first energy at which ε₁ rises through zero with an ε₂ under 2, or under 5 if that zero is sharp. The strongest peak of energy loss can lie far higher. Over 8 eV ε₁ often grazes zero, so the plasmon can be many eV wide, and another zero could have counted. Its energy hasn't been tested against measurement."], "structure": {"cell": {"a": 8.624, "b": 11.879, "c": 5.532, "beta": 112.22}, "sites": [["Mg", "2a", 0, 0, 0], ["Mg", "4g", 0, 0.2773, 0], ["Mg", "4h", 0, 0.1361, 0.5], ["In", "4i", 0.3065, 0, 0.8449], ["In", "8j", 0.1931, 0.3613, 0.6496]], "relaxed_in": "r²SCAN", "starting_structure": "a calculated one from the Alexandria database"}, "values": {"unscreened_plasma_energy_of_free_electrons_eV": 6.68, "least_unscreened_plasma_energy_over_polarisations_eV": 5.8, "polarisation_of_plasmon_and_onset": "in the direction in which the crystal conducts best", "lowest_plasmon_eV": 11.32, "interband_onset_eV": null, "reflectance_percent": {"450 nm": 86, "550 nm": 84, "633 nm": 84, "650 nm": 83}, "permittivity_at_633_nm": {"ε1": -32, "ε2": 21}, "interband_ε2": {"0.5 eV": 188, "0.75 eV": 100, "1 eV": 62, "1.25 eV": 40, "1.5 eV": 31, "2 eV": 19, "3 eV": 5.8, "5 eV": 1.2}, "plasmonic_quality_−ε1/ε2_at_633_nm": 1.6, "colour_CIELAB": {"L*": 93, "a*": 0, "b*": -1, "C*": 1}, "sunlight_absorbed_by_an_opaque_piece_percent": 15, "daylight_through_a_10_nm_film_percent": 16, "width_of_hyperbolic_range_eV": 0.0, "absorption_of_a_small_sphere_in_water_um2_per_um3": {"400 to 700 nm": 6.0, "700 to 1350 nm": 1.6}, "mean_interband_ε2_from_800_to_2500_nm": 73}, "ground_state": {"method": "r²SCAN", "program": "dft", "energy_above_hull_meV_per_atom": 55, "magnetic_order": "none"}, "notes_on_the_results": {"notes": ["The free electrons' plasma energy is 6.68 eV (7.4 at 51° from a, 6.8 at 29° from c and 5.8 along b). The plasmon is given for light polarised in the direction in which the crystal conducts best. With the transitions between bands, the lowest plasmon lies at 11.32 eV, where that polarisation's ε₁ rises through zero and ε₂, with the free electrons' part, is 0.08.", "For light polarised in the direction in which the crystal conducts best, the ε₂ of the transitions between bands is already over 1 at 0.3 eV, the lowest energy that is looked at, so no onset is given. A clear window, in which it stays under 1 just above the plasmon, is looked for only where the plasmon lies under 5 eV.", "At 633 nm, depending on the polarisation, the reflectance runs from 81 to 86%, a contrast of 6 points by the unrounded values.", "The absorption of a small sphere of it in water has no strong, clear peak between 0.5 and 5 eV, but rises to 129 μm² per μm³ by 5 eV. The sphere's plasmon needs ε₁ near −3.5 and a small ε₂.", "The remaining notes are on the crystal's structure and ground state.", "Another structure of this formula, one from Alexandria in space group C2/m too but with its atoms arranged differently, lies 33 meV per atom below the crystal."]}, "run_times": {"this_property": ["r²SCAN single point with independent-particle optics (11 atoms, 240 k-points, 120-point k-mesh for the optics, 140 bands, k·p interpolation between the k-points): 58 s on 16 vCPUs (Intel Xeon)."]}}